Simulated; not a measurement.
{"formula": "HgCd2O3", "space_group": "R-3m", "property": "point defect", "of": {"defect": "F on O's site", "site": ["O", "3b", 0, 0, 0.5]}, "method": {"name": "r²SCAN supercell at one k-point, searched from several starting structures in PBEsol, relaxed in VASP, given its energies by single points in our DFT code, corrected for its size, and set against HSE06's band edges", "program": "VASP 6.6.1 for the supercells' structures, with our DFT code for their energies, our DFT code for the band edges and the permittivity, and pydefect 0.10.1 for the correction", "known_error": "Twenty donors' levels were 0.15 eV from measured ones on average, but the seven deeper than 0.1 eV were 0.4 off and the worst 1.4; formation energies were 0.5 eV off for Schottky and Frenkel pairs, nearly all in halides, and a like calculation of neutral oxygen vacancies was 0.8 eV off. All those tests but the oxygen vacancies' had VASP's energies for the supercells, and not our DFT code's. The cells weren't relaxed again in our DFT code, which would usually change the energies only slightly."}, "notes": ["Only the nearest neighbours are listed, so longer bonds may be left out.", "The remaining notes are on the crystal's structure and ground state.", "The gap of an oxide of Zn, Cd, In or tetravalent Sn in r²SCAN is often half the real one."], "caution": "Some of these results are doubtful; see the notes after them.", "structure": {"cell": {"a": 3.42, "c": 26.827}, "sites": [["Hg", "3a", 0, 0, 0], ["Cd", "6c", 0, 0, 0.2161], ["O", "3b", 0, 0, 0.5], ["O", "6c", 0, 0, 0.0736]], "relaxed_in": "r²SCAN", "starting_structure": "a calculated one from the Alexandria database"}, "values": {"host_band_gap_eV": 1.31, "stable_charges": [1, 0], "further_charges_may_be_stable": true, "transition_levels": [{"charges": "+1/0", "above_valence_band_eV": 1.3, "below_conduction_band_eV": 0.02, "kind": "shallow donor"}], "formation_energy_with_fermi_level_at_valence_band_top_eV": {"+1": -1.31, "0": -0.01}, "formation_energy_with_fermi_level_in_mid_gap_eV": -0.65, "growth_for_these_energies": {"chemical_potentials_from_elements_at_0_K_eV": {"F": -2.94, "O": -0.9}, "in_equilibrium_with": ["the phases into which the crystal would decompose, in its place", "elemental Hg", "solid CdO from the Materials Project", "solid HgCdO₂ from the Materials Project", "solid Cd₄OF₆ from the Materials Project"]}}, "ground_state": {"method": "r²SCAN", "program": "our DFT code", "energy_above_hull_meV_per_atom": 7, "magnetic_order": "none"}, "notes_on_the_results": {"notes": ["Charges from +1 to −1 were calculated, in a supercell of 54 atoms whose images lie 10.3 Å apart. There, at one mean-value k-point, away from Γ, VASP relaxed ten defect structures with PBEsol, and then, with r²SCAN, the best at each charge that the defect held. A relaxation stops, often at its first step in the second functional, once it is predicted to gain under 4 meV more in the first or 8 meV in the second, and that gain is counted. One that runs out of steps may have up to 50 meV left. The size correction (after Kumagai and Oba) uses a static permittivity of 11.8 to 12.6 by axis. Of two sites it is on the one that is lowest at a charge of +1, by 0.94 eV in PBEsol. Its other charges were started only there, and on another site its levels may differ.", "Aligned by the mean electrostatic potential, HSE06's valence-band top lies 0.66 eV below r²SCAN's, and its conduction-band bottom 0.26 eV above r²SCAN's, whose gap is 0.39 eV with the supercell's settings. These values leave out spin–orbit coupling, which widens the ground state's gap by 0.03 eV. Unless it is said below, a deep level stays put while those edges move, so its depth changes by that edge's shift.", "The formation energies and levels are from single points in our DFT code with r²SCAN, at the same k-point, on the structures that VASP relaxed: the perfect cell's and the defect's at a charge of +1. The elements' energies are our DFT code's too, as the chemical potentials are. The structures, the spins, the orbitals that decide which states count and the band masses are VASP's. So are r²SCAN's own gap and band edges above.", "The level (+1/0) is shallow: no deeper state of its electron was found by a search that began in PBEsol, and a hydrogen-like model with a calculated band mass of 0.2 free-electron masses binds it by roughly 0.019 eV.", "At a charge of +1, it has 6 Cd at 2.46 to 2.49 Å, where O had 6 Cd at 2.38 Å.", "By these energies the crystal can't form from O₂ at 1000 K and 1 bar (−1.10 eV for O), so, of the growths that its competing phases allow, the one that needs the least of that gas is taken, whether or not it is the best. These energies put the crystal 7 meV per atom above its competing phases of other formulas, which is within the functional's error, so it is taken as level with them, which narrows the chemical potentials' range or fixes them.", "At a charge of −1 the extra electrons spread widely from each of the search's usual starting structures that settled in PBEsol, whose conduction band lies too low. So three distorted starting structures were relaxed again at a k-point where that band lies 0.93 eV higher. None gave a settled structure with those electrons localised in the gap. A DX centre isn't ruled out.", "With the Fermi level less than 1.31 eV above the valence-band top its energy is below zero, so it would form until it had pushed the Fermi level back. When neutral it costs about nothing, so it mixes freely with the host."]}, "run_times": {"this_property": ["Our DFT code, r²SCAN single point, 3 runs: from 15 s (6 atoms, 98 k-points) to 24 s (54 atoms, 1 k-point) on 4 vCPUs (Intel Xeon), summing to 59 s.", "Our DFT code, HSE06 single point with band energies, 2 runs (6 atoms, 169 k-points): 24 s (bands at 1 k-point) and 40 s (bands at 3 k-points) on 16 vCPUs (AMD EPYC).", "Our DFT code, r²SCAN single point with band energies (6 atoms, 432 k-points, bands at 4 k-points): 6 s on 4 vCPUs (AMD EPYC).", "Our DFT code, r²SCAN DFPT Γ-point phonons, permittivity and Born charges with their ground state (6 atoms, 512 k-points, 1,352-point k-mesh for the density and further k-points of its own for the field's response): 15 min on 4 vCPUs (Intel Xeon Platinum 8488C).", "pydefect, finite-size charge corrections, 9 runs: 2 to 3 s each on 4 vCPUs, summing to 19 s.", "Its runs, timed or not, include those on the perfect crystal, and any on an element, but not those behind its hull of competing phases."]}}